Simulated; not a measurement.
{"formula": "Cs2BaZn3F12", "space_group": "R-3m", "property": "magnetic ground state among collinear orders", "method": {"name": "r²SCAN", "program": "dft", "known_error": "On oxides and halides that come out as metals without a U in our tests, it told rightly whether a magnet has a net moment or is an antiferromagnet in 25 of 44, and gave moments to 32 of 38 that have no magnetic order. Its competing phases and elements may have used any of our builds. Put on one zero, their energies agreed within 0.13 meV per atom in nine of ten, but about one magnetic run in fifty ended in another state."}, "notes": ["The moments are spins alone, and a site's is that within a sphere whose radius is about 0.4 of its atom's shortest bond.", "A label such as F1 counts that element's sites, in the structure's order.", "Without a U, r²SCAN can turn an insulating oxide or halide with moments into a metal.", "r²SCAN can give a metal moments that are too large, or that the real one lacks, and can choose the wrong order."], "caution": "Some of these results are doubtful; see the notes after them.", "values": {"magnetic_order": "ferromagnetic", "kind_of_order_is_decided_in_this_method": false, "net_moment_μB_per_formula_unit": 2.0, "magnetisation_T": 0.079, "site_moments_μB": {"Zn": 0.22, "F1": 0.1, "F2": 0.13}, "spin_polarisation_at_fermi_level_percent": -100, "whole_band_gap_of_the_insulating_spin_eV": 6.77, "list_of_orders": [{"order": "parallel spins", "energy_meV_per_magnetic_atom": 0}, {"order": "spins opposed in none of the Zn–Zn pairs at 3.80 Å and all at 6.28 Å", "energy_meV_per_magnetic_atom": 0.7}, {"order": "spins opposed in 1/3 of the Zn–Zn pairs at 3.80 Å and 1/3 at 6.28 Å", "energy_meV_per_magnetic_atom": 19.9}, {"order": "spins opposed in 1/3 of the Zn–Zn pairs at 3.80 Å and 1/6 at 6.28 Å", "energy_meV_per_magnetic_atom": 20}]}, "structure": {"cell": {"a": 7.602, "c": 17.664}, "sites": [["Cs", "6c", 0, 0, 0.393], ["Ba", "3a", 0, 0, 0], ["Zn", "9d", 0.5, 0, 0.5], ["F", "18h", 0.124, 0.876, 0.1486], ["F", "18h", 0.1482, 0.8518, 0.728]], "relaxed_in": "r²SCAN", "starting_structure": "a calculated one from the Alexandria database"}, "ground_state": {"method": "r²SCAN", "program": "dft", "energy_above_hull_meV_per_atom": 13}, "notes_on_the_results": {"notes": ["By their coarse meshes of k-points, the list's energies can be several meV off.", "The polarisation is averaged over about 0.1 eV, and is negative since it favours the minority spin.", "The magnetic order is undecided, since the lowest states are too close to rank with confidence. One of them has opposed spins and no net moment, and the values are for another. The pairs that F bridges at over 140° are Zn–F–Zn at 3.80 Å (144°).", "This is the lowest state found from nine collinear starts. The list's distances and energies, per Zn, are from rougher runs with fewer k-points, on the structure relaxed from parallel spins. With the full k-points, and relaxed only where that promised a gain, the best other state lies 0.6 meV per Zn higher. The list leaves out further states, from +39 up.", "The ground state's Fermi level lies about 0.3 eV below a gap of about 6.1 eV, with 2 holes between them for every 18 atoms. It is a half-metal, with its gap in the majority spin."]}}